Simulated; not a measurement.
{"formula": "K3LiNp2Te6", "space_group": "C2/m", "property": "magnetic ground state among collinear orders", "method": {"name": "r²SCAN+rVV10", "program": "dft", "known_error": "On compounds of Ce, Yb and the actinides in our tests, it told rightly whether a magnet has a net moment or is an antiferromagnet in 29 of 41, and gave moments to 30 of 43 that have no magnetic order."}, "notes": ["The moments are spins alone, and a site's is that within a sphere whose radius is about 0.4 of its atom's shortest bond.", "A label such as Te2 counts that element's sites, in the structure's order.", "The values with spin–orbit coupling rest on a further run, with no atom moved and the spins started along c. All the others leave it out. A small change in an actinide's spin doesn't show that the coupling matters little.", "A partly filled 5f shell has several states in r²SCAN, and a calculation can end in one that is up to 0.1 eV per atom above the lowest, with another gap and another ranking of the magnetic orders.", "The moments on neptunium are the spins alone, without the orbital moment, which opposes the spin and is usually as large or larger. The real moments on neptunium, and their order, may be quite different, or they may vanish.", "The fillings of the 5f orbitals in these states weren't compared, so some of the difference between them may not be a coupling of the spins.", "With moments on an open 5f shell, the gap in r²SCAN+rVV10 was typically one to two thirds of HSE06's in our tests, both without spin–orbit coupling, which may narrow them."], "caution": "Some of these results are doubtful; see the notes after them.", "structure": {"cell": {"a": 7.777, "b": 13.465, "c": 8.438, "beta": 107.8}, "sites": [["K", "2a", 0, 0, 0], ["K", "4g", 0, 0.338, 0], ["Li", "2d", 0, 0.5, 0.5], ["Np", "4h", 0, 0.1673, 0.5], ["Te", "4i", 0.2282, 0, 0.7068], ["Te", "8j", 0.2408, 0.3292, 0.7096]], "relaxed_in": "r²SCAN+rVV10", "starting_structure": "a calculated one from the Alexandria database"}, "values": {"magnetic_order": "antiferromagnetic", "kind_of_order_is_decided_in_this_method": true, "net_moment_μB_per_formula_unit": 0.0, "site_moments_μB": {"Np": [3.28, -3.28], "Te2": [0.08, -0.08, 0.0]}, "with_spin_orbit": {"sizes_of_spin_moments_μB": {"Np": 3.09}}, "without_it_on_the_same_k_points": {"sizes_of_spin_moments_μB": {"Np": 3.28}}, "list_of_orders": [{"order": "the ground state's order (spins opposed in half of the Np–Np pairs at 4.46 Å, all at 4.48 Å and none at 8.53 Å)", "energy_meV_per_magnetic_atom": -30}, {"order": "spins opposed in none of the Np–Np pairs at 4.46 Å, none at 4.48 Å and all at 8.53 Å", "energy_meV_per_magnetic_atom": -0.3}, {"order": "parallel spins", "energy_meV_per_magnetic_atom": 0}, {"order": "spins opposed in half of the Np–Np pairs at 4.46 Å, none at 4.48 Å and none at 8.53 Å", "energy_meV_per_magnetic_atom": 24}, {"order": "spins opposed in all of the Np–Np pairs at 4.46 Å, none at 4.48 Å and none at 8.53 Å", "energy_meV_per_magnetic_atom": 117}]}, "ground_state": {"method": "r²SCAN+rVV10", "program": "dft", "energy_above_hull_meV_per_atom": 18}, "notes_on_the_results": {"notes": ["By their coarse meshes of k-points, the list's energies can be several meV off.", "Spins are opposed in half of the Np–Np pairs at 4.48 Å and in all at 4.50 Å. The spins form (110) layers 2.2 to 4.3 Å apart, two up and two down.", "This is the lowest state found from 12 collinear starts. The list's distances and energies, per Np, are from rougher runs with fewer k-points, on the structure relaxed from parallel spins. With the two compared states relaxed and with the full k-points, this state lies 34 meV per Np below parallel spins. The list leaves out further states, from +24 up. In the list, the states at −0.3 and 0 are metals."]}}